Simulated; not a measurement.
{"formula": "Ba3Ca2Si2N6", "space_group": "C2/c", "property": "point defect", "of": {"defect": "C on N's site", "site": ["N", "8f", 0.2126, 0.0908, 0.4461]}, "method": {"name": "DD-RSH-CAM supercell at one k-point, with the atoms held where r²SCAN left them after a search in PBEsol, and corrected for its size", "program": "VASP 6.6.1, with our DFT code for the band gap and the permittivities, and pydefect 0.10.1 for the correction", "known_error": "Four deep acceptors' levels were 0.4 to 1.2 eV deeper than measured."}, "notes": ["VASP then ran DD-RSH-CAM on four of the defect's structures and on the perfect cell, with the atoms held. Those are the states that were stable in r²SCAN or might become so, and the hybrid hasn't tested any other charge. The valence-band top is the perfect cell's highest level, moved by r²SCAN's step from its k-point to the true top, and the gap of 3.1 eV is DD-RSH-CAM's by our DFT code. DD-RSH-CAM's share of exact exchange falls from 100% at short range to 19% at long range, which is the inverse of the crystal's electronic permittivity, and is half way between at 0.4 Å.", "Only the nearest neighbours are listed, so longer bonds may be left out.", "The remaining notes are on the crystal's structure and ground state.", "The gap in r²SCAN is typically 20 to 30% too narrow, by our tests."], "caution": "Some of these results are doubtful; see the notes after them.", "structure": {"cell": {"a": 10.06, "b": 6.833, "c": 13.288, "beta": 101.51}, "sites": [["Ba", "4e", 0, 0.0964, 0.25], ["Ba", "8f", 0.0599, 0.2373, 0.9923], ["Ca", "8f", 0.152, 0.4406, 0.7174], ["Si", "8f", 0.221, 0.3511, 0.4205], ["N", "8f", 0.0637, 0.4535, 0.3707], ["N", "8f", 0.1671, 0.1036, 0.6613], ["N", "8f", 0.2126, 0.0908, 0.4461]], "relaxed_in": "r²SCAN", "starting_structure": "a calculated one from the Materials Project"}, "values": {"host_band_gap_eV": 3.11, "stable_charges": [1, 0, -1], "transition_levels": [{"charges": "+1/0", "above_valence_band_eV": 0.21, "below_conduction_band_eV": 2.9}, {"charges": "0/-1", "above_valence_band_eV": 1.64, "below_conduction_band_eV": 1.47}]}, "ground_state": {"method": "r²SCAN", "program": "our DFT code", "energy_above_hull_meV_per_atom": 0, "magnetic_order": "none"}, "notes_on_the_results": {"notes": ["Charges from +1 to −1 were calculated, in a supercell of 78 atoms whose images lie 10.1 Å apart. There, at one mean-value k-point, away from Γ, VASP relaxed ten defect structures with PBEsol, and then, with r²SCAN, the best at each charge that the defect held. A relaxation stops, often at its first step in the second functional, once it is predicted to gain under 4 meV more in the first or 8 meV in the second, and that gain is counted. One that runs out of steps may have up to 50 meV left. The size correction (after Kumagai and Oba) uses a static permittivity of 16.4 to 19.9 by axis. Of three sites it is on the one that is lowest at a charge of −1, by 0.40 and 0.63 eV in PBEsol. Its other charges were started only there, and on another site its levels may differ.", "As the Fermi level rises through the gap, the defect's charge goes from +1 to 0, then −1. (+1/0) lies 0.21 eV above the valence-band top and 2.90 eV below the conduction-band bottom. (0/−1) lies 1.64 eV above the valence-band top and 1.47 eV below the conduction-band bottom.", "Counting from the valence-band top, the study from r²SCAN's energies, in HSE06's gap of 2.6 eV, has (+1/0) at 0.29 eV; (0/−1) at 1.31 eV. That puts (+1/0) 2.35 eV and (0/−1) 1.33 eV below HSE06's conduction-band bottom.", "At a charge of −1, it has 2 Si at 1.89 Å and 1 Ca at 2.67 Å, where N had 2 Si at 1.81 Å and 1 Ca at 2.79 Å. At a charge of 0, with one unpaired electron and 56% of the atoms' spin on one C, it has 2 Si at 1.92 Å and 1 Ca at 2.71 Å, where N had 2 Si at 1.81 Å and 1 Ca at 2.79 Å. At a charge of +1, it has 2 Si at 1.92 Å and 1 Ca at 2.72 Å, where N had 2 Si at 1.81 Å and 1 Ca at 2.79 Å.", "At a charge of +1, DD-RSH-CAM leaves a force of 0.9 eV/Å, net of any in the perfect cell, on an atom, so that state might gain up to some tenths of an eV by relaxing."]}, "run_times": {"this_property": ["Our DFT code, r²SCAN DFPT permittivity and Born charges with their ground state (26 atoms, 36 k-points, further k-points of its own for the field's response): 27 s on 16 vCPUs (AMD EPYC).", "Our DFT code, RPA@r²SCAN dielectric matrix at one q-point with its ground state (26 atoms, 3 k-points, 1,867 empty bands, 150 eV screening cutoff): 79 s on 16 vCPUs (AMD EPYC).", "Our DFT code, DD-RSH-CAM single point (26 atoms, 30 k-points): 4.9 min on 16 vCPUs (AMD EPYC).", "Our DFT code, DD-RSH-CAM's screened stand-in single point with band energies (26 atoms, 30 k-points, bands at 2 k-points): 6.1 min on 16 vCPUs (AMD EPYC).", "Our DFT code, r²SCAN single point (26 atoms, 24 k-points): 15 s on 4 vCPUs (AMD EPYC).", "Our DFT code, HSE06 single point with band energies (26 atoms, 30 k-points, bands at 2 k-points): 3.7 min on 16 vCPUs (AMD EPYC).", "Our DFT code, r²SCAN single point with band energies (26 atoms, 42 k-points, bands at 4 k-points): 9 s on 16 vCPUs (AMD EPYC).", "Our DFT code, r²SCAN DFPT Γ-point phonons, permittivity and Born charges with their ground state (26 atoms, 36 k-points, further k-points of its own for the field's response): 2.3 min on 16 vCPUs (AMD EPYC).", "pydefect, finite-size charge corrections, 18 runs: 2 to 4 s each on 4 vCPUs, summing to 52 s.", "Its runs, timed or not, include those on the perfect crystal, and the semilocal search for the defect's structures."]}}